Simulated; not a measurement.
{"formula": "Li5SbS3I2", "space_group": "Pnnm", "property": "Bader charges", "method": {"name": "r²SCAN, with Bader's analysis of the density", "program": "our DFT code", "known_error": "In our tests on over 100 crystals, our DFT code's and VASP's mean charges of an element differed by 0.01 e in the median, and by about 0.3 e at most, in perchlorates, where our DFT code's match a calculation with all the electrons."}, "notes": ["A Bader charge is not an oxidation state: in a salt it's usually smaller, and in an alloy it also counts how the atoms share the space.", "Our own script averages the atoms' charges, and gives any maximum of the density on a bond between two like atoms of a non-metal or metalloid to those atoms.", "The values leave out spin–orbit coupling.", "The remaining notes are on the crystal's structure and ground state.", "The gap in r²SCAN is typically 20 to 30% too narrow, by our tests."], "caution": "The crystal's structure or ground state is in some doubt; see the notes after the results.", "values": {"mean_charges_e": {"Li": 0.89, "Sb": 1.19, "S": -1.31, "I": -0.87}, "mean_basin_volumes_Å3": {"Li": 4.0, "Sb": 29.1, "S": 37.0, "I": 53.4}}, "structure": {"cell": {"a": 10.453, "b": 13.536, "c": 7.539}, "sites": [["Li", "4g", 0.1878, 0.0386, 0], ["Li", "8h", 0.0611, 0.4026, 0.231], ["Li", "8h", 0.2016, 0.748, 0.2509], ["Sb", "4g", 0.2999, 0.5052, 0], ["S", "4g", 0.2008, 0.3404, 0], ["S", "8h", 0.1715, 0.5671, 0.2481], ["I", "4g", 0.0572, 0.8582, 0], ["I", "4g", 0.4275, 0.7627, 0]], "relaxed_in": "r²SCAN", "starting_structure": "a measured one from the Crystallography Open Database"}, "ground_state": {"method": "r²SCAN", "program": "our DFT code", "energy_above_hull_meV_per_atom": 0, "magnetic_order": "none"}, "notes_on_the_results": {"notes": ["The remaining notes are on the crystal's structure and ground state.", "The competing phase LiI in space group P6_3mc has its ions in tetrahedra, and isn't the usual form, which is rock salt."]}, "run_times": {"this_property": ["Our DFT code, r²SCAN single point with Bader charges (44 atoms, 54 k-points): 35 s on 16 vCPUs (AMD EPYC)."]}}